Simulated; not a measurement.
{"formula": "MgCN2", "space_group": "R-3m", "property": "point defect", "of": {"defect": "Si on N's site"}, "method": {"name": "HSE06 supercell at one k-point, with the atoms held where r²SCAN left them after a search in PBEsol, and corrected for its size", "program": "VASP 6.6.1, with our DFT code for the band gap and the permittivities, and pydefect 0.10.1 for the correction", "known_error": "Only two deep acceptors' levels were checked, which were 0.06 and 0.13 eV deeper than measured; it binds localised holes less deeply than our study in r²SCAN, by up to 2 eV in the widest gaps."}, "notes": ["Charges from +3 to −1 were calculated, in a supercell of 60 atoms whose images lie 9.5 Å apart. There, at one mean-value k-point, away from Γ, VASP relaxed twelve defect structures with PBEsol, and then, with r²SCAN, the best at each charge that the defect held. A relaxation stops, often at its first step in the second functional, once it is predicted to gain under 4 meV more in the first or 8 meV in the second, and that gain is counted. One that runs out of steps may have up to 50 meV left. The size correction (after Kumagai and Oba) uses a static permittivity of 6.1 to 12.1 by axis.", "VASP then ran HSE06 on six of the defect's structures and on the perfect cell, with the atoms held. Those are the states that were stable in r²SCAN or might become so, and the hybrid hasn't tested any other charge. The valence-band top is the perfect cell's highest level, moved by r²SCAN's step from its k-point to the true top, and the gap of 5.1 eV is HSE06's by our DFT code.", "The remaining notes are on the crystal's structure and ground state.", "The gap in r²SCAN is typically 20 to 30% too narrow, by our tests."], "caution": "Some of these results are doubtful; see the notes after them.", "structure": {"cell": {"a": 3.264, "c": 14.125}, "sites": [["Mg", "3a", 0, 0, 0], ["C", "3b", 0, 0, 0.5], ["N", "6c", 0, 0, 0.4134]], "relaxed_in": "r²SCAN", "starting_structure": "a calculated one from the Materials Project"}, "values": {"host_band_gap_eV": 5.08, "stable_charges": [3, 1, 0, -1], "further_charges_may_be_stable": true, "transition_levels": [{"charges": "+3/+1", "above_valence_band_eV": 1.51, "below_conduction_band_eV": 3.58}, {"charges": "+1/0", "above_valence_band_eV": 2.38, "below_conduction_band_eV": 2.7}, {"charges": "0/-1", "above_valence_band_eV": 2.95, "below_conduction_band_eV": 2.13}]}, "ground_state": {"method": "r²SCAN", "program": "our DFT code", "energy_above_hull_meV_per_atom": 0, "magnetic_order": "none"}, "notes_on_the_results": {"notes": ["As the Fermi level rises through the gap, the defect's charge goes from +3 to +1, then 0, then −1. (+3/+1) lies 1.51 eV above the valence-band top and 3.58 eV below the conduction-band bottom. It takes more than one electron at once, but there the charge +2 lies 0.06 eV higher, so near that a negative U isn't shown. (+1/0) lies 2.38 eV above the valence-band top and 2.70 eV below the conduction-band bottom. (0/−1) lies 2.95 eV above the valence-band top and 2.13 eV below the conduction-band bottom.", "Counting from the valence-band top, the study from r²SCAN's energies, in the same gap, has (+3/+1) at 1.40 eV; (+1/0) unsettled at 1.79 eV; (0/−1) at 3.37 eV. That study's energy at a charge of 0 isn't plain r²SCAN's, whose self-interaction tends to spread a carrier. The trapped hole's energy is taken from its orbital, as calculated in the same structure without that carrier.", "At a charge of −1, it has 1 C at 1.63 Å and 3 Mg at 2.44 to 2.47 Å, where N had 1 C at 1.22 Å and 3 Mg at 2.20 Å. At a charge of 0, with one unpaired electron and 73% of the atoms' spin on one Si and one N, it has 1 C at 1.67 Å and 2 Mg at 2.46 to 2.53 Å, where N had 1 C at 1.22 Å and 2 Mg at 2.20 Å. At a charge of +1, it has 1 C at 1.72 Å, 1 N at 1.92 Å and 2 Mg at 2.47 Å, where N had 1 C at 1.22 Å and 2 Mg at 2.20 Å, and lies 0.7 Å off the site, and one N atom has moved 0.8 Å towards the defect's site. At a charge of +3, it has 2 N at 1.81 Å and 1 C at 1.86 Å, where N had 1 C at 1.22 Å, and lies 1.3 Å off the site, and one C atom has moved 0.7 Å away from the defect's site.", "At a charge of −1, HSE06 leaves a force of 1.1 eV/Å, net of any in the perfect cell, on an atom, so that state might gain up to some tenths of an eV by relaxing. With self-interaction taken out, the study in r²SCAN traps a hole 3.37 eV from the valence-band top, at a charge of 0. Methods can differ by half an eV or more on such a carrier, even on one structure.", "No charge more positive than +3 was calculated, though it may reach one, so a level may be missing. Only the nearest neighbours are listed, so longer bonds may be left out.", "HSE06 often makes so wide a gap too narrow, by a few tenths of an eV or, in the widest, by over 2 eV, so levels may lie further from one edge or both than is given, and one just inside the true gap may be missed.", "The remaining notes are on the crystal's structure and ground state.", "Learned potentials relaxed some other structures of this formula and put them higher, and DFT didn't calculate them, so one may still be lower."]}, "run_times": {"this_property": ["Our DFT code, r²SCAN single point (4 atoms, 196 k-points): 2 s on 4 vCPUs (AMD EPYC).", "Our DFT code, HSE06 single point with band energies (4 atoms, 108 k-points, bands at 3 k-points): 5 s on 16 vCPUs (AMD EPYC).", "Our DFT code, r²SCAN single point with band energies (4 atoms, 392 k-points, bands at 4 k-points): 2 s on 4 vCPUs (AMD EPYC).", "Our DFT code, r²SCAN DFPT Γ-point phonons, permittivity and Born charges with their ground state (4 atoms, 196 k-points, 196-point k-mesh for the density and further k-points of its own for the field's response): 5 s on 4 vCPUs (AMD EPYC).", "pydefect, finite-size charge corrections, 23 runs: 1 to 3 s each on 4 vCPUs (AMD EPYC), summing to 47 s.", "Its runs, timed or not, include those on the perfect crystal, and the semilocal search for the defect's structures."]}}